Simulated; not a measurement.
{"formula": "NiPt8Al2", "space_group": "C2/m", "property": "magnetic moments under pressure", "method": {"name": "r²SCAN, from cells of slightly less and more volume with the shape and atoms relaxed, at 0 K", "program": "dft", "known_error": "In our tests of r²SCAN on three strongly magnetic metals, the net moment's fall with pressure was within 12% of the measured one in two of them, but three times too small in YFe₂, and in 29 crystals whose d ln m/d ln V was 1 or more, another meta-GGA found no magnetic order in half, and typically differed by a factor of two in the rest."}, "notes": ["The values leave out spin–orbit coupling.", "The remaining notes are on the crystal's structure and ground state.", "r²SCAN can give a metal moments that are too large, or that the real one lacks, and can choose the wrong order."], "values": {"log_moment_slope_with_log_volume": 1.83, "hydrostatic_bulk_modulus_GPa": 229}, "structure": {"cell": {"a": 13.792, "b": 3.952, "c": 6.177, "beta": 107.17}, "sites": [["Ni", "2a", 0, 0, 0], ["Pt", "4i", 0.0994, 0, 0.4617], ["Pt", "4i", 0.1758, 0, 0.9293], ["Pt", "4i", 0.3508, 0, 0.786], ["Pt", "4i", 0.4553, 0, 0.2681], ["Al", "4i", 0.2782, 0, 0.3466]], "relaxed_in": "r²SCAN", "starting_structure": "a calculated one from the Alexandria database"}, "ground_state": {"method": "r²SCAN", "program": "dft", "energy_above_hull_meV_per_atom": 81, "magnetic_order": "ferromagnetic"}, "notes_on_the_results": {"notes": ["With 2% less and more volume (steps of 0.02 in ln V), and the shape and atoms relaxed, in the same magnetic order, the pressure changes by +4.84 and −4.33 GPa, which is a bulk modulus of 229 GPa. Each 1% of volume changes a by 0.36%, b by 0.29% and c by 0.36%, and the angles too.", "The integral of the spin density's size, which is 0.14 μB per atom, changes by −3.75% when squeezed and by +3.56% when stretched, so d ln m/d ln V is 1.83. The net moment changes by −0.040 and +0.038 μB per formula unit."]}, "run_times": {"this_property": ["r²SCAN relaxation in a fixed cell, 9 runs (11 atoms, 600 k-points, spin-polarised): from 31 s (2 steps) to 1.9 min (4 steps) on 16 vCPUs, summing to 9.3 min."]}}